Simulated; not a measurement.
{"formula": "ScIrO4", "space_group": "P2_1/c", "property": "band gap and magnetic moments under pressure", "method": {"name": "r²SCAN, from cells of slightly less and more volume with the shape and atoms relaxed, at 0 K", "program": "dft", "known_error": "In our tests of r²SCAN on nine mostly stiff crystals without moments, the gap's dE/d ln V was on average 1.0 eV from the measured one and its dE/dP 7 meV per GPa, though a soft crystal's error per GPa can be many times that, and those tests say nothing of a magnet's slopes."}, "notes": ["The remaining notes are on the crystal's structure and ground state.", "The ground state's two gaps alone don't show whether spin–orbit coupling has inverted the bands.", "With spin–orbit coupling a gap in r²SCAN is usually too narrow, unless the bands are inverted, so it needn't be nearer the real one than the gap without.", "The magnetic orders were compared without spin–orbit coupling, which is strong on Ir, and can change which is lowest.", "r²SCAN can choose the wrong magnetic order, or give one to a crystal that really has none."], "caution": "Some of these results are doubtful; see the notes after them.", "values": {"gap_slope_with_pressure_meV_per_GPa": 0.9, "gap_slope_with_log_volume_eV": -0.17, "least_direct_gap_slope_with_log_volume_eV": null, "log_moment_slope_with_log_volume": 0.61, "hydrostatic_bulk_modulus_GPa": 192}, "structure": {"cell": {"a": 7.371, "b": 5.149, "c": 7.178, "beta": 100.23}, "sites": [["Sc", "4e", 0.1594, 0.241, 0.3578], ["Ir", "4e", 0.333, 0.7429, 0.1952], ["O", "4e", 0.0955, 0.5668, 0.1904], ["O", "4e", 0.2017, 0.0574, 0.1034], ["O", "4e", 0.3247, 0.5992, 0.9416], ["O", "4e", 0.4339, 0.0917, 0.8088]], "relaxed_in": "r²SCAN", "starting_structure": "a calculated one from the Alexandria database"}, "ground_state": {"method": "r²SCAN", "program": "dft", "energy_above_hull_meV_per_atom": 29, "band_gap_eV": 0.25, "band_gap_with_spin_orbit_eV": 0.07, "magnetic_order": "antiferromagnetic"}, "notes_on_the_results": {"notes": ["With 1% less and more volume (steps of 0.01 in ln V), and the shape and atoms relaxed, in the same magnetic order, the pressure changes by +1.95 and −1.89 GPa, which is a bulk modulus of 192 GPa. Each 1% of volume changes a by 0.39%, b by 0.28% and c by 0.36%, and the angles too.", "The r²SCAN gap changes by 0 meV when squeezed and by −3 meV when stretched, so dE/d ln V is −0.17 eV and dE/dP is 0.9 meV per GPa. The two sides differ, so that slope is rough.", "The least direct gap changes by −1 meV when squeezed and by −9 meV when stretched. Those make no single slope. The squeezed side alone gives a dE/d ln V of 0.09 eV and the stretched side −0.87, and neither counts as a result.", "The integral of the spin density's size, which is 0.27 μB per atom, changes by −0.62% when squeezed and by +0.60% when stretched, so d ln m/d ln V is 0.61.", "A slope of under 1 eV in the volume is within the method's error, so even its sign is unsure.", "Spin–orbit coupling more than halves the gap in r²SCAN, so these values, which leave it out, may be far off.", "The remaining notes are on the crystal's structure and ground state.", "Without a U, the gap in r²SCAN of a compound with moments on an open d shell can be several times too narrow.", "By the formula's charges, its Ir has four 5d electrons, and in an octahedron spin–orbit coupling usually leaves such an ion with no moment (J = 0). So the real crystal may well have no moments on Ir, and no order of them. In our tests K₂OsBr₆ and Ba₂YIrO₆ kept their moments even with the coupling, though both are really non-magnetic (Warzanowski et al., doi:10.1103/PhysRevB.108.125120, 2023; and Hammerath et al., arXiv:1707.06027, 2017)."]}, "run_times": {"this_property": ["r²SCAN relaxation in a fixed cell, 7 runs (24 atoms, 144 k-points, spin-polarised): from 35 s (1 step) to 1.9 min (6 steps) on 16 vCPUs (AMD EPYC), summing to 8.8 min.", "r²SCAN single point with band energies, 2 runs (24 atoms, 144 k-points, spin-polarised): 54 s (bands at 155 k-points) and 66 s (bands at 162 k-points) on 16 vCPUs (AMD EPYC).", "Together these used 2.9 vCPU-hours."]}}